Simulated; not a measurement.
{"formula": "AgVTeO6", "space_group": "P-31c", "property": "effective masses", "method": {"name": "r²SCAN without spin–orbit coupling or phonons, as the bare bands' conductivity masses, averaged over each edge's carriers at 300 K", "program": "The DFT code and BoltzTraP2 26.3.1"}, "notes": ["A carrier's mass is the harmonic mean over directions.", "The distance to the next band is the least at one k-point, among the states within 0.1 eV of the edge.", "Spin–orbit coupling on its heavy atoms can change the masses markedly.", "The remaining notes are on the crystal's structure and ground state.", "r²SCAN puts Cu's and Ag's filled d levels too high, so such a compound's gap is typically 0.8 to 1.5 eV too narrow, and can close."], "caution": "Some of these results are doubtful; see the notes after them.", "structure": {"cell": {"a": 5.098, "c": 10.062}, "sites": [["Ag", "2b", 0, 0, 0], ["V", "2c", "1/3", "2/3", 0.25], ["Te", "2d", "2/3", "1/3", 0.25], ["O", "12i", 0.0067, 0.3863, 0.1445]], "relaxed_in": "r²SCAN", "starting_structure": "a calculated one from the Alexandria database"}, "values": {"electron_mass_mₑ": 0.92, "electron_masses_by_direction_mₑ": {"in the ab plane": 0.64, "along c": 8.9}, "electron_density_of_states_mass_mₑ": 1.3, "effective_density_of_conduction_states_at_300_K_per_cm3": 3.8e+19, "conduction_bottom_at": "Γ", "distance_to_the_next_conduction_band_eV": 0.0, "hole_mass_mₑ": 1.5, "hole_masses_by_direction_mₑ": {"in the ab plane": 1.7, "along c": 1.2}, "hole_density_of_states_mass_mₑ": 3.1, "effective_density_of_valence_states_at_300_K_per_cm3": 1.4e+20, "valence_top_at": "M", "distance_to_the_next_valence_band_eV": 0.22}, "ground_state": {"method": "r²SCAN", "program": "dft", "energy_above_hull_meV_per_atom": 36, "magnetic_order": "none"}, "notes_on_the_results": {"notes": ["The gap of these bands, 0.16 eV, is well under HSE06's with spin–orbit coupling, 1.08, so their edges may be other states than the real ones, or have other shapes."], "on_the_method": {"known_error": "These bands' gap is far from HSE06's, which our tests don't cover, and a light band's mass can then be off by a factor of two or more."}}, "run_times": {"this_property": ["r²SCAN single point with band energies (18 atoms, 108 k-points, bands at 35 k-points): 27 s on 4 vCPUs (Intel Xeon).", "r²SCAN single point with band energies, 4 runs (18 atoms, 108 k-points): from 11 s (bands at 221 k-points) to 18 s (bands at 320 k-points) on 16 vCPUs (AMD EPYC), summing to 60 s.", "BoltzTraP2, band interpolation and Boltzmann transport (18 atoms, 5 bands, 434 irreducible k-points): 4 s on 4 vCPUs (AMD EPYC).", "Together these used 18 vCPU-minutes."]}}